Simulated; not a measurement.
{"formula": "Sc6FeCo", "space_group": "I4/mmm", "property": "optical response and colour of a metal", "method": {"name": "r²SCAN", "program": "dft", "known_error": "In our tests on 21 metals, its reflectance near 633 nm missed the measured one by 4 percentage points in the median, but by 19 to 28 in copper, TiN and AuAl₂, and in an earlier test by 38 in VN."}, "notes": ["The spectrum is that of independent particles, without local fields or spin–orbit coupling. The free electrons' damping isn't calculated, but taken as 0.1 eV. The transitions between bands are smeared by 0.1 eV, and their lifetimes, which would smooth peaks and dips, are left out.", "A reflectance is a flat surface's at normal incidence, and the colour is that of its mirror reflection in daylight. They and ε are means over polarisations. The film is free-standing and has that mean ε, and the sunlight is AM1.5G. The sphere is far smaller than the wavelength, and a value for a range is a mean over photon energy. The dip is the lowest clear local minimum from 390 to 750 nm, and its place is only rough.", "These are the figures of the magnetic order that is given, and can change much with that order. The plasma energy and colour can be far off if the moments are false.", "The lowest plasmon is taken as the first energy at which ε₁ rises through zero with an ε₂ under 2, or under 5 if that zero is sharp. The strongest peak of energy loss can lie far higher. Over 8 eV ε₁ often grazes zero, so the plasmon can be many eV wide, and another zero could have counted. Its energy hasn't been tested against measurement.", "The remaining notes are on the crystal's structure and ground state.", "r²SCAN puts the magnetic metals Cr, Fe and Co too low in energy beside many of their compounds, so one that has been made can seem unstable, most of all where that element is among its competing phases.", "r²SCAN can give a metal moments that are too large, or that the real one lacks, and can choose the wrong order."], "structure": {"cell": {"a": 4.57, "c": 15.751}, "sites": [["Sc", "4e", 0, 0, 0.2483], ["Sc", "8g", 0, 0.5, 0.0943], ["Fe", "2a", 0, 0, 0], ["Co", "2b", 0, 0, 0.5]], "relaxed_in": "r²SCAN", "starting_structure": "a calculated one from the Alexandria database"}, "values": {"unscreened_plasma_energy_of_free_electrons_eV": 2.59, "least_unscreened_plasma_energy_over_polarisations_eV": 2.3, "polarisation_of_plasmon_and_onset": "across c", "lowest_plasmon_eV": 13.07, "interband_onset_eV": null, "reflectance_percent": {"450 nm": 49, "550 nm": 46, "633 nm": 46, "650 nm": 48}, "permittivity_at_633_nm": {"ε1": 0.99, "ε2": 14}, "dip_in_reflectance": {"wavelength_nm": 600, "reflectance_percent": 43}, "interband_ε2": {"0.5 eV": 30, "0.75 eV": 38, "1 eV": 37, "1.25 eV": 25, "1.5 eV": 21, "2 eV": 13, "3 eV": 13, "5 eV": 6.0}, "colour_CIELAB": {"L*": 73, "a*": -1, "b*": -3, "C*": 4}, "sunlight_absorbed_by_an_opaque_piece_percent": 47, "daylight_through_a_10_nm_film_percent": 30, "width_of_hyperbolic_range_eV": 0.0, "absorption_of_a_small_sphere_in_water_um2_per_um3": {"400 to 700 nm": 16, "700 to 1350 nm": 6.1}, "mean_interband_ε2_from_800_to_2500_nm": 31}, "ground_state": {"method": "r²SCAN", "program": "dft", "energy_above_hull_meV_per_atom": 69, "magnetic_order": "ferromagnetic"}, "notes_on_the_results": {"notes": ["The free electrons' plasma energy is 2.59 eV (2.7 across c and 2.3 along c). The plasmon is given for light polarised across c, where the crystal conducts best. That polarisation's ε₁ first rises through zero at 0.46 eV, but with an ε₂ of 33 that is too damped to count as a plasmon. The lowest zero that is sharp, or has little loss, is the plasmon at 13.07 eV.", "Up to 8 eV, the mean ε₂ of the transitions between bands has a local peak of 39 at 0.8 eV. For light polarised across c, the ε₂ of the transitions between bands is already over 1 at 0.3 eV, the lowest energy that is looked at, so no onset is given. A clear window, in which it stays under 1 just above the plasmon, is looked for only where the plasmon lies under 5 eV.", "At 633 nm, depending on the polarisation, it reflects 45% across c and 48% along c, a contrast of 3 points.", "The absorption of a small sphere of it in water has no strong, clear peak between 0.5 and 5 eV, but rises to 88 μm² per μm³ by 5 eV. The sphere's plasmon needs ε₁ near −3.5 and a small ε₂.", "From 2.49 eV to 2.73 eV, ε₁ is negative for one polarisation and positive for another, and that is the widest of several such stretches. But to count as hyperbolic it has to be larger in size than ε₂ in both, and no such range is 0.05 eV wide. Within that stretch it comes nearest at 2.60 eV, where ε is 1.2 + 16i across c and −0.81 + 14i along c."]}, "run_times": {"this_property": ["r²SCAN single point with independent-particle optics (8 atoms, 512 k-points, 141 bands, k·p interpolation between the k-points, spin-polarised): 3.6 min on 4 vCPUs (Intel Xeon)."]}}